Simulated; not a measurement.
{"formula": "KCu4AsS4", "space_group": "P2_1", "property": "point defect", "of": {"defect": "N on S's site", "site": ["S", "2a", 0.0375, 0.4421, 0.6017]}, "method": {"name": "r²SCAN supercell at one k-point, searched from several starting structures in PBEsol, corrected for its size, and set against HSE06's band edges", "program": "VASP 6.6.1, with our DFT code for the band edges and the permittivity, and pydefect 0.10.1 for the correction", "known_error": "Twenty-four acceptors' levels were 0.26 eV from measured ones on average, and mostly too deep; formation energies were 0.5 eV off for Schottky and Frenkel pairs, nearly all in halides, and a like calculation of neutral oxygen vacancies was 0.8 eV off."}, "notes": ["N₂ is taken as no richer than at 1000 K and 1 bar, and all else is at 0 K.", "The remaining notes are on the crystal's structure and ground state.", "r²SCAN puts Cu's and Ag's filled d levels too high, so such a compound's gap is typically 0.6 to 1.1 eV too narrow, and can close."], "caution": "Some of these results are doubtful; see the notes after them.", "structure": {"cell": {"a": 6.498, "b": 6.388, "c": 9.571, "beta": 102.97}, "sites": [["K", "2a", 0.1749, 0, 0.1363], ["Cu", "2a", 0.1347, 0.4907, 0.3889], ["Cu", "2a", 0.2065, 0.143, 0.5462], ["Cu", "2a", 0.4242, 0.1156, 0.8739], ["Cu", "2a", 0.48, 0.8543, 0.514], ["As", "2a", 0.3014, 0.6392, 0.7474], ["S", "2a", 0.0375, 0.4421, 0.6017], ["S", "2a", 0.1138, 0.9059, 0.8082], ["S", "2a", 0.3438, 0.4379, 0.9481], ["S", "2a", 0.4391, 0.622, 0.341]], "relaxed_in": "r²SCAN", "starting_structure": "a measured one from the Crystallography Open Database"}, "values": {"host_band_gap_eV": 2.25, "stable_charges": [0, -1], "transition_levels": [{"charges": "0/-1", "above_valence_band_eV": 0.15, "below_conduction_band_eV": 2.1, "kind": "probably a shallow acceptor"}], "formation_energy_with_fermi_level_at_valence_band_top_eV": {"+1": 3.54, "0": 3.32, "-1": 3.47}, "formation_energy_with_fermi_level_in_mid_gap_eV": 2.35, "growth_for_these_energies": {"favours_the_defect": "most", "chemical_potentials_from_elements_at_0_K_eV": {"N": -1.03, "S": -0.6}, "in_equilibrium_with": ["the phases into which the crystal would decompose, in its place", "N₂ gas at 1000 K and 1 bar", "solid Cu₉As₄S₁₂ (structure by analogy)", "solid CuAsS from the Materials Project", "solid KCu₂S₂ from the Materials Project", "solid KCu₃S₂ (structure by analogy)"]}, "unpaired_electrons": {"0": 1, "-1": 0}}, "ground_state": {"method": "r²SCAN", "program": "our DFT code", "energy_above_hull_meV_per_atom": 21, "magnetic_order": "none"}, "notes_on_the_results": {"notes": ["Charges from +1 to −1 were calculated, in a supercell of 80 atoms whose images lie 12.1 Å apart. There, at one mean-value k-point, away from Γ, VASP relaxed twelve defect structures with PBEsol, and then, with r²SCAN, the best at each charge that the defect held. A relaxation stops, often at its first step in the second functional, once it is predicted to gain under 4 meV more in the first or 8 meV in the second, and that gain is counted. One that runs out of steps may have up to 50 meV left. The size correction (after Kumagai and Oba) uses a static permittivity of 9.0 to 13.6 by axis. Of three sites it is on the one that is lowest at a charge of −1, by 0.52 and 0.74 eV in PBEsol. Its other charges were started only there, and on another site its levels may differ. Of the four sites that S has, only three were calculated.", "Aligned by the mean electrostatic potential, HSE06's valence-band top lies 0.67 eV below r²SCAN's, and its conduction-band bottom 0.13 eV above r²SCAN's, whose gap is 1.45 eV with the supercell's settings. Unless it is said below, a deep level stays put while those edges move, so its depth changes by that edge's shift.", "No positive state was found to be stable in the gap (though the crossing (+1/0) lies only 0.23 eV inside the valence band). At a charge of 0 the hole has a wide orbital made of the band's own states, so that hole's energy is counted from the valence-band top, and moves with it from r²SCAN to HSE06.", "At a charge of −1, it has 1 As at 1.83 Å, 3 Cu at 1.94 to 2.02 Å and 1 K at 3.04 Å, where S had 4 Cu at 2.27 to 3.10 Å, 1 As at 2.32 Å and 1 K at 3.14 Å (of which 1 Cu is now 3.44 Å away), and lies 0.3 Å off the site. At a charge of 0, with one unpaired electron and 50% of the atoms' spin on six Cu, one S and one N, it has 1 As at 1.83 Å, 3 Cu at 1.94 to 2.02 Å and 1 K at 3.05 Å, where S had 4 Cu at 2.27 to 3.10 Å, 1 As at 2.32 Å and 1 K at 3.14 Å (of which 1 Cu is now 3.43 Å away), and lies 0.3 Å off the site.", "At a charge of +1 it or the atoms near it can rearrange, but the best such structure that was found misses being stable by 0.23 eV where it comes nearest: it has 1 S at 1.81 Å, 1 As at 1.88 Å, 2 Cu at 1.98 to 3.18 Å and 1 K at 2.79 Å, where S had 4 Cu at 2.27 to 3.10 Å, 1 As at 2.32 Å and 1 K at 3.14 Å (of which 2 Cu are now 3.17 to 3.57 Å away), and lies 1.0 Å off the site, and one Cu atom has moved 0.8 Å away from the defect's site.", "These energies put the crystal 21 meV per atom above its competing phases of other formulas, which is within the functional's error, so it is taken as level with them, which narrows the chemical potentials' range or fixes them.", "The following capture's numbers are only for information, and aren't settled, since a carrier has a wide orbital, which so small a cell confines. At a charge of 0 the defect can capture an electron from the conduction-band bottom, which frees 2.10 eV. The atoms then move, by 1.1 amu^½ Å in mass-weighted distance, and give 0.10 eV to phonons, so the emission peaks at 2.00 eV. Of that relaxation, 0.06 eV is the correction for the cell's size, mostly for the ions' polarisation beyond it. The motion and its forces are only those within the cell. They relax too little within the cell for the phonons' energy to be told from noise, but by a classical estimate the band is 0.17 eV wide at half its height at 300 K. As it came, that energy is 26 meV, for a Huang–Rhys factor of 3.7, which is only for information. The two states' parabolas cross 10.5 eV up, which is the classical barrier to capture without light. Any error in HSE06's gap passes into these energies.", "These further numbers aren't settled. At a charge of 0 the search for a trapped hole found one that is bound by 0.44 eV, but only 14% of it lies on its leading atom. The distortion that traps the hole costs 0.11 eV, so that its light would peak at 1.70 eV.", "The level (0/−1) is probably shallow, since nearly all of its depth is the correction for the cell's size. Only the nearest neighbours are listed, so longer bonds may be left out."]}, "run_times": {"this_property": ["Our DFT code, r²SCAN single point (20 atoms, 24 k-points): 24 s on 4 vCPUs (AMD EPYC).", "Our DFT code, HSE06 single point with band energies (20 atoms, 48 k-points, bands at 4 k-points): 4.7 min on 32 vCPUs (AMD EPYC).", "Our DFT code, r²SCAN single point with band energies (20 atoms, 48 k-points, bands at 4 k-points): 16 s on 4 vCPUs (AMD EPYC).", "Our DFT code, r²SCAN DFPT Γ-point phonons, permittivity and Born charges with their ground state (20 atoms, 60 k-points, further k-points of its own for the field's response): 3.3 min on 16 vCPUs (AMD EPYC).", "pydefect, finite-size charge corrections, 17 runs: 2 to 3 s each on 4 vCPUs, summing to 37 s.", "Its runs, timed or not, include those on the perfect crystal, and any on an element, but not those behind its hull of competing phases."]}}